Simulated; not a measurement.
{"material": "amorphous SiO₂/largely crystalline HfO₂ with an oxide layer of 75% In and 25% La", "family": "dipole layers between amorphous silica and largely crystalline hafnia", "design": {"dopant": "La", "codopant": "In", "share": 75}, "added_cations_1e14_per_cm2": {"In": 5.44, "La": 1.81}, "method": "Learned potentials made this structure. NEP89 quenched the two films, and PET-MAD relaxed them, and then, with every mass set to 25 u, melted the middle of the stack at 5000 K, held it at 3200 K for 4.5 ps, cooled it to 1400 K in 9 ps and then to 100 K, and relaxed it. r²SCAN at 500 eV (PAW, Γ point, dipole correction) then relaxed it for up to 12 steps, towards 0.12 eV/Å. Atoms tagged 0 stayed where the potentials put them, and those tagged 2 moved as one body. The undoped stacks' and crystalline oxides' values were calculated beforehand in the DFT code, with the same PAW files. A threshold shift is the vacuum step of a blank, which is the same stack with a layer of HfO₂, less this stack's.", "check_against_measurements": "This method missed its check: for six elements, differences between mean shifts were 0.32 V off, where 0.25 was allowed and predicting no change gives 0.44. That supports a large change's direction, and not its size. The other quantities are unchecked. No measured shift was compared for In.", "limits": "There is no silicon channel, gate metal or fixed charge, and the layer was put at the interface by hand. The potentials have no explicit long-range electrostatics. PET-MAD's energies favour large dipoles more than r²SCAN's do, so it probably exaggerates differences between layers. The slab's free faces can set its gap. The melt's height is fixed by an assumed volume for each oxide, which the added thickness mostly repeats.", "note": "This is one small glass. Its step scatters from glass to glass by 0.6 to 1.2 V, depending on the layer, so only the mean of many is a prediction. A state's shares are as the DFT code divides it among the atoms, and another division would give other shares.", "zero_of_the_shifts": "The blank only adds HfO₂ to HfO₂, which should shift nothing, yet its vacuum step lies 0.26 ± 0.05 V from that of the stack with no layer, for an unknown cause. So the zero of these shifts is unsure by about that much, and those from the blank were mostly more negative than the measured ones. This layer's mean shift is negative from the blank and positive from the stack with no layer, so the calculation doesn't show which way it moves a threshold.", "threshold_shift_of_all_cells_V": {"mean": -0.252, "standard_error": 0.069, "cells": 127, "mean_from_the_stack_with_no_layer": 0.016}, "r2SCAN": {"vacuum_step_hafnia_less_silica_eV": -0.564, "slab_gap_eV": 2.878, "highest_filled_state_shares": {"O": 0.95, "Si": 0.0, "Hf": 0.05, "In": 0.0, "La": 0.0}, "lowest_empty_state_shares": {"O": 0.57, "Si": 0.03, "Hf": 0.03, "In": 0.35, "La": 0.02}, "threshold_shift_V": -0.21, "largest_force_left_eV_per_angstrom": 0.049, "dopants": {"In": {"effective_coordination_number": 4.38, "oxygen_bond_angstrom": 2.101, "share_of_its_oxygens_on_Si": 0.38, "share_of_its_oxygens_on_Hf": 0.57}, "La": {"effective_coordination_number": 4.82, "oxygen_bond_angstrom": 2.438, "share_of_its_oxygens_on_Si": 0.33, "share_of_its_oxygens_on_Hf": 0.56}}, "Si_O_Si_bridges": 43, "oxygens_on_one_Si": 10, "O_O_bonds": 0}, "structure_from_the_learned_potentials": {"cell_angstrom": [10.5, 10.5, 29.0], "elements": "O O O O O O Si O O O O Si O Si O O O O O O Si Si O O O Si O O Si Si O O Si O O O Si Si O O O Si O Si O Si O O O O O Si Si Si O O Si Si O Si O Si O Si O O O Si O O O Si O O O Hf O O O Hf Hf Hf O O O Hf Hf O O O O O O O O O O O Hf O O Hf O Hf O Hf O O Hf Hf O O Hf O O Hf Hf Hf O O O O O Hf Hf Hf O O O O O O Hf O O O Hf Hf O O Hf Hf O O O O In In O La In La O In In O O O O In O O O O", "tags": "10001101011011010100010001101011110100110100101110011000110110110010001012112222121121221212222111111221211221212112211222212111121221121112221211111111111111111111", "positions_angstrom": [[10.393, 4.94, 12.609], [0.661, 9.747, 8.099], [6.392, 0.08, 5.834], [7.056, 6.276, 7.724], [9.228, 1.26, 11.8], [6.564, 4.414, 9.558], [3.548, 4.322, 8.346], [0.902, 0.506, 13.191], [1.014, 5.761, 5.476], [2.334, 8.842, 10.353], [0.875, 7.673, 16.765], [2.032, 4.522, 5.775], [3.943, 6.993, 11.401], [6.494, 9.352, 9.881], [0.21, 8.219, 5.981], [8.608, 2.098, 9.394], [8.786, 9.761, 6.824], [3.552, 5.413, 9.497], [6.623, 9.384, 8.248], [3.448, 2.837, 8.993], [7.683, 5.137, 8.654], [3.737, 8.582, 11.12], [4.848, 4.446, 7.376], [6.923, 8.059, 5.898], [3.56, 4.6, 5.123], [10.332, 6.058, 9.449], [4.875, 4.413, 11.566], [0.083, 6.417, 7.887], [1.662, 10.012, 9.407], [8.781, 2.547, 7.848], [7.138, 8.038, 10.611], [2.357, 4.938, 11.848], [4.928, 8.687, 13.752], [3.819, 9.198, 12.651], [0.452, 0.403, 5.72], [0.959, 2.685, 11.732], [10.4, 6.648, 6.277], [6.131, 1.59, 6.401], [0.519, 4.648, 9.978], [6.038, 7.709, 13.048], [1.228, 3.154, 5.326], [0.921, 4.262, 11.504], [7.602, 1.926, 6.96], [0.953, 1.858, 6.287], [0.317, 7.221, 10.433], [5.069, 4.354, 5.77], [8.741, 5.823, 9.659], [4.926, 9.244, 10.26], [7.088, 2.803, 11.51], [2.431, 1.623, 6.896], [10.278, 2.245, 7.341], [0.371, 1.168, 11.827], [7.984, 1.588, 10.801], [3.51, 1.493, 8.088], [5.62, 2.829, 5.449], [5.017, 1.381, 7.555], [10.39, 7.399, 15.478], [6.448, 4.285, 11.172], [8.871, 6.285, 5.791], [3.698, 5.433, 11.101], [0.816, 0.41, 10.455], [7.275, 6.494, 6.132], [7.127, 5.576, 11.882], [7.233, 7.22, 12.039], [2.263, 4.556, 7.387], [8.531, 4.134, 7.716], [7.108, 0.242, 10.516], [10.399, 9.663, 6.653], [6.222, 5.468, 5.377], [3.064, 0.186, 8.898], [4.346, 7.832, 15.003], [7.186, 9.444, 6.713], [7.506, 0.313, 16.42], [3.988, 10.258, 23.865], [4.017, 9.308, 19.974], [9.21, 8.16, 19.75], [9.225, 2.612, 21.863], [7.485, 7.818, 23.819], [7.49, 10.261, 23.868], [5.736, 3.859, 23.447], [5.705, 2.898, 19.714], [7.487, 1.201, 22.342], [0.725, 3.046, 15.477], [7.404, 1.491, 20.151], [3.986, 2.565, 23.814], [0.393, 0.171, 18.514], [3.991, 6.446, 22.341], [9.238, 0.082, 22.054], [0.46, 9.258, 20.001], [3.985, 5.009, 23.873], [3.527, 10.349, 16.183], [2.231, 2.605, 21.862], [0.491, 5.005, 23.877], [9.233, 7.859, 21.862], [5.74, 0.082, 22.05], [7.447, 6.727, 20.273], [7.486, 4.001, 20.135], [5.91, 6.834, 18.094], [2.12, 3.076, 19.786], [7.404, 9.238, 19.969], [3.091, 7.244, 18.039], [5.74, 9.11, 23.44], [5.734, 2.609, 21.859], [2.45, 3.381, 16.478], [7.486, 5.01, 23.877], [9.265, 2.991, 19.76], [5.71, 9.551, 18.082], [0.481, 2.563, 23.818], [9.235, 3.86, 23.452], [5.674, 8.107, 19.734], [5.739, 5.33, 22.057], [5.633, 1.595, 18.048], [7.488, 6.449, 22.347], [3.947, 4.033, 19.769], [2.461, 1.977, 18.012], [2.241, 9.107, 23.44], [0.492, 6.443, 22.345], [7.439, 0.255, 18.555], [4.048, 6.707, 20.22], [2.247, 7.854, 21.855], [7.48, 2.567, 23.82], [3.995, 7.816, 23.813], [9.239, 5.333, 22.065], [2.27, 8.133, 19.741], [3.987, 1.196, 22.34], [4.143, 5.489, 18.282], [0.558, 6.793, 19.963], [9.029, 8.238, 15.493], [0.418, 4.013, 20.123], [0.496, 7.814, 23.812], [0.56, 1.482, 20.087], [2.239, 5.327, 22.055], [9.238, 9.112, 23.445], [1.967, 4.594, 18.153], [8.883, 6.949, 18.154], [0.489, 10.254, 23.87], [7.495, 5.46, 18.706], [3.966, 0.267, 18.497], [4.006, 1.485, 20.156], [2.236, 0.079, 22.051], [0.487, 1.195, 22.344], [2.237, 3.859, 23.447], [9.164, 9.627, 18.275], [5.74, 7.858, 21.855], [2.199, 9.723, 18.314], [9.204, 1.634, 18.193], [0.01, 7.16, 12.405], [9.301, 1.506, 16.041], [8.587, 7.545, 12.789], [5.656, 1.452, 15.481], [9.767, 4.178, 14.476], [6.982, 8.437, 16.094], [3.446, 2.242, 15.126], [2.824, 8.35, 16.326], [1.953, 0.771, 14.93], [3.851, 4.742, 16.443], [10.085, 5.784, 15.707], [0.84, 7.672, 14.17], [0.475, 0.369, 16.369], [0.215, 5.768, 18.07], [8.277, 2.833, 14.899], [9.131, 4.35, 18.176], [5.904, 4.297, 18.195], [5.788, 9.919, 14.404]]}, "structure_after_r2SCAN": {"cell_angstrom": [10.5, 10.5, 29.0], "elements": "O O O O O O Si O O O O Si O Si O O O O O O Si Si O O O Si O O Si Si O O Si O O O Si Si O O O Si O Si O Si O O O O O Si Si Si O O Si Si O Si O Si O Si O O O Si O O O Si O O O Hf O O O Hf Hf Hf O O O Hf Hf O O O O O O O O O O O Hf O O Hf O Hf O Hf O O Hf Hf O O Hf O O Hf Hf Hf O O O O O Hf Hf Hf O O O O O O Hf O O O Hf Hf O O Hf Hf O O O O In In O La In La O In In O O O O In O O O O", "tags": "10001101011011010100010001101011110100110100101110011000110110110010001012112222121121221212222111111221211221212112211222212111121221121112221211111111111111111111", "positions_angstrom": [[10.385, 5.088, 12.506], [0.661, 9.747, 8.099], [6.392, 0.08, 5.834], [7.056, 6.276, 7.724], [9.131, 1.155, 11.745], [6.545, 4.424, 9.539], [3.548, 4.322, 8.346], [0.851, 0.506, 13.056], [1.014, 5.761, 5.476], [2.289, 8.804, 10.27], [0.763, 7.867, 16.663], [2.032, 4.522, 5.775], [3.826, 6.962, 11.442], [6.472, 9.341, 9.856], [0.21, 8.219, 5.981], [8.58, 2.084, 9.383], [8.786, 9.761, 6.824], [3.57, 5.406, 9.504], [6.623, 9.384, 8.248], [3.448, 2.837, 8.993], [7.683, 5.137, 8.654], [3.687, 8.531, 11.028], [4.848, 4.446, 7.376], [6.923, 8.059, 5.898], [3.56, 4.6, 5.123], [10.314, 6.103, 9.445], [4.872, 4.397, 11.575], [0.083, 6.417, 7.887], [1.651, 10.019, 9.38], [8.781, 2.547, 7.848], [7.243, 8.081, 10.535], [2.358, 4.818, 11.838], [4.941, 8.863, 13.532], [3.767, 9.285, 12.475], [0.452, 0.403, 5.72], [0.742, 2.726, 11.655], [10.4, 6.648, 6.277], [6.131, 1.59, 6.401], [0.56, 4.722, 9.927], [6.068, 7.862, 12.878], [1.228, 3.154, 5.326], [0.869, 4.3, 11.461], [7.602, 1.926, 6.96], [0.953, 1.858, 6.287], [0.245, 7.315, 10.386], [5.069, 4.354, 5.77], [8.734, 5.812, 9.665], [4.909, 9.075, 10.144], [7.073, 2.826, 11.484], [2.431, 1.623, 6.896], [10.278, 2.245, 7.341], [0.275, 1.176, 11.732], [7.906, 1.575, 10.768], [3.51, 1.493, 8.088], [5.62, 2.829, 5.449], [5.017, 1.381, 7.555], [10.324, 7.631, 15.35], [6.436, 4.309, 11.151], [8.871, 6.285, 5.791], [3.672, 5.394, 11.115], [0.788, 0.447, 10.375], [7.275, 6.494, 6.132], [7.082, 5.621, 11.845], [7.277, 7.262, 11.959], [2.263, 4.556, 7.387], [8.531, 4.134, 7.716], [6.952, 0.284, 10.487], [10.399, 9.663, 6.653], [6.222, 5.468, 5.377], [3.064, 0.186, 8.898], [4.406, 8.016, 14.794], [7.186, 9.444, 6.713], [7.431, 0.471, 16.035], [3.898, 10.471, 23.427], [3.928, 9.515, 19.559], [9.079, 8.334, 19.33], [9.135, 2.824, 21.425], [7.395, 8.031, 23.381], [7.4, 10.474, 23.429], [5.646, 4.072, 23.009], [5.6, 3.095, 19.281], [7.397, 1.414, 21.904], [0.679, 3.227, 15.116], [7.327, 1.698, 19.735], [3.896, 2.778, 23.376], [0.258, 0.328, 18.147], [3.901, 6.658, 21.903], [9.148, 0.294, 21.615], [0.325, 9.428, 19.608], [3.895, 5.222, 23.435], [3.428, 10.46, 15.851], [2.141, 2.818, 21.424], [0.401, 5.218, 23.439], [9.143, 8.072, 21.424], [5.65, 0.295, 21.612], [7.352, 6.917, 19.84], [7.386, 4.192, 19.704], [5.855, 7.024, 17.659], [2.078, 3.26, 19.334], [7.291, 9.435, 19.576], [3.096, 7.508, 17.636], [5.65, 9.323, 23.001], [5.643, 2.822, 21.421], [2.431, 3.641, 16.029], [7.396, 5.223, 23.439], [9.153, 3.158, 19.313], [5.631, 9.728, 17.672], [0.391, 2.776, 23.38], [9.145, 4.073, 23.014], [5.562, 8.301, 19.312], [5.649, 5.542, 21.619], [5.576, 1.778, 17.63], [7.398, 6.662, 21.909], [3.876, 4.249, 19.364], [2.475, 2.225, 17.542], [2.151, 9.32, 23.002], [0.401, 6.656, 21.906], [7.328, 0.441, 18.174], [3.969, 6.906, 19.791], [2.157, 8.067, 21.417], [7.39, 2.78, 23.382], [3.905, 8.029, 23.375], [9.149, 5.546, 21.627], [2.167, 8.352, 19.316], [3.897, 1.409, 21.902], [4.063, 5.708, 17.851], [0.47, 6.975, 19.608], [9.035, 8.544, 15.192], [0.326, 4.217, 19.565], [0.406, 8.026, 23.373], [0.476, 1.695, 19.656], [2.149, 5.54, 21.616], [9.148, 9.325, 23.007], [1.964, 4.81, 17.74], [8.78, 7.104, 17.741], [0.399, 10.467, 23.432], [7.387, 5.629, 18.281], [3.879, 0.442, 18.05], [3.903, 1.699, 19.711], [2.146, 0.292, 21.613], [0.396, 1.408, 21.906], [2.147, 4.072, 23.009], [9.026, 9.784, 17.865], [5.65, 8.071, 21.417], [2.086, 9.978, 17.984], [9.1, 1.789, 17.776], [0.084, 7.298, 12.372], [9.222, 1.536, 15.622], [8.627, 7.498, 12.74], [5.71, 1.726, 15.064], [9.622, 4.366, 14.334], [6.942, 8.572, 15.815], [3.452, 2.429, 14.768], [2.685, 8.462, 15.878], [1.951, 0.954, 14.705], [3.765, 5.066, 15.966], [9.999, 6.016, 15.45], [0.943, 7.87, 14.123], [0.412, 0.503, 16.038], [0.129, 5.846, 17.829], [8.153, 2.97, 14.624], [8.992, 4.491, 17.707], [5.793, 4.479, 17.747], [5.769, 10.147, 14.059]]}, "run_times": ["melt and quench of 2 cells with the learned potential PET-MAD, 64 runs (164 atoms): 2,007 to 5,425 s each on 4 vCPUs (AMD EPYC, Intel Xeon).", "r²SCAN relaxation, 127 runs (164 atoms): 134 to 1,088 s each on 16 vCPUs (AMD EPYC, Intel Xeon).", "HSE06 single point, 4 runs (164 atoms): 428 to 749 s each on 16 vCPUs (AMD EPYC)."]}